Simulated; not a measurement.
{"formula": "TiAs2O7", "space_group": "C2/c", "property": "effective masses", "method": {"name": "r²SCAN without spin–orbit coupling or phonons, as the bare bands' conductivity masses, averaged over each edge's carriers at 300 K", "program": "The DFT code and BoltzTraP2 26.3.1"}, "notes": ["A carrier's mass is the harmonic mean over directions.", "The distance to the next band is the least at one k-point, among the states within 0.1 eV of the edge.", "Coordinates of k are in the reciprocal axes of the conventional cell.", "The remaining notes are on the crystal's structure and ground state.", "In a wide-gap oxide of Ti, V, Nb, Ta, Mo or W, the gap in r²SCAN is typically 0 to 15% below the measured edge of absorption, by our tests."], "caution": "Some of these results are doubtful; see the notes after them.", "values": {"electron_mass_mₑ": 1.7, "electron_masses_by_direction_mₑ": {"at 10° from c": 1.0, "at 10° from the normal to the bc plane": 2.2, "along b": 2.7}, "electron_density_of_states_mass_mₑ": 1.9, "effective_density_of_conduction_states_at_300_K_per_cm3": 6.4e+19, "conduction_bottom_at": "zone-boundary point k = (0, 1, 0)", "distance_to_the_next_conduction_band_eV": 0.09, "hole_mass_mₑ": 3.9, "hole_masses_by_direction_mₑ": {"along b": 2.3, "at 25° from a": 3.5, "at 25° from the normal to the ab plane": 18}, "hole_density_of_states_mass_mₑ": 5.5, "effective_density_of_valence_states_at_300_K_per_cm3": 3.2e+20, "valence_top_at": "near k = (0.1, 0, 0.29)", "distance_to_the_next_valence_band_eV": 0.0}, "structure": {"cell": {"a": 6.903, "b": 7.972, "c": 9.46, "beta": 103.97}, "sites": [["Ti", "4a", 0, 0, 0], ["As", "8f", 0.1945, 0.3665, 0.1988], ["O", "4e", 0, 0.4716, 0.25], ["O", "8f", 0.1061, 0.1817, 0.13], ["O", "8f", 0.1296, 0.1607, 0.6466], ["O", "8f", 0.2407, 0.0084, 0.9227]], "relaxed_in": "r²SCAN", "starting_structure": "a measured one from the Crystallography Open Database"}, "ground_state": {"method": "r²SCAN", "program": "dft", "energy_above_hull_meV_per_atom": 0, "magnetic_order": "none"}, "notes_on_the_results": {"on_the_method": {"known_error": "We have no test on bands as narrow as its holes', whose masses depend strongly on the functional, and whose real carriers often hop as small polarons, while in our tests the electrons' masses of 12 semiconductors were 8% off HSE06's."}}, "run_times": {"this_property": ["r²SCAN single point with band energies, 5 runs (20 atoms, 45 k-points): from 12 s (bands at 150 k-points) to 41 s (bands at 320 k-points) on 16 vCPUs, summing to 1.9 min.", "r²SCAN single point with band energies (20 atoms, 45 k-points, bands at 1 k-point): 6 s on 4 vCPUs (AMD EPYC).", "BoltzTraP2, band interpolation and Boltzmann transport (20 atoms, 9 bands, 471 irreducible k-points): 8 s on 4 vCPUs (Intel Xeon).", "Together these used 31 vCPU-minutes."]}}